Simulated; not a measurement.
{"material": "amorphous SiO₂/largely crystalline HfO₂ with an oxide layer of 50% Ce and 50% Sc", "family": "dipole layers between amorphous silica and largely crystalline hafnia", "design": {"dopant": "Sc", "codopant": "Ce", "share": 50}, "added_cations_1e14_per_cm2": {"Ce": 3.63, "Sc": 3.63}, "method": "Learned potentials made this structure. NEP89 quenched the two films, and PET-MAD relaxed them, and then, with every mass set to 25 u, melted the middle of the stack at 5000 K, held it at 3200 K for 4.5 ps, cooled it to 1400 K in 9 ps and then to 100 K, and relaxed it. r²SCAN at 500 eV (PAW, Γ point, dipole correction) then relaxed it for up to 12 steps, towards 0.12 eV/Å. Atoms tagged 0 stayed where the potentials put them, and those tagged 2 moved as one body. The undoped stacks' and crystalline oxides' values were calculated beforehand in the DFT code, with the same PAW files. A threshold shift is the vacuum step of a blank, which is the same stack with a layer of HfO₂, less this stack's.", "check_against_measurements": "This method missed its check: for six elements, differences between mean shifts were 0.32 V off, where 0.25 was allowed and predicting no change gives 0.44. That supports a large change's direction, and not its size. The other quantities are unchecked. No measured shift was compared for Ce. Measured with Sc alone, in other stacks: −0.05 V for a whole film of its oxide, with fixed charge taken out (Adachi et al., ECS Transactions 11(4), 157, 2007).", "limits": "There is no silicon channel, gate metal or fixed charge, and the layer was put at the interface by hand. The potentials have no explicit long-range electrostatics. PET-MAD's energies favour large dipoles more than r²SCAN's do, so it probably exaggerates differences between layers. The slab's free faces can set its gap. The melt's height is fixed by an assumed volume for each oxide, which the added thickness mostly repeats.", "note": "This is one small glass. Its step scatters from glass to glass by 0.6 to 1.2 V, depending on the layer, so only the mean of many is a prediction. A state's shares are as the DFT code divides it among the atoms, and another division would give other shares.", "zero_of_the_shifts": "The blank only adds HfO₂ to HfO₂, which should shift nothing, yet its vacuum step lies 0.26 ± 0.05 V from that of the stack with no layer, for an unknown cause. So the zero of these shifts is unsure by about that much, and those from the blank were mostly more negative than the measured ones.", "threshold_shift_of_all_cells_V": {"mean": -0.417, "standard_error": 0.062, "cells": 126, "mean_from_the_stack_with_no_layer": -0.152}, "r2SCAN": {"vacuum_step_hafnia_less_silica_eV": -1.914, "slab_gap_eV": 1.185, "highest_filled_state_shares": {"O": 0.94, "Si": 0.03, "Hf": 0.0, "Sc": 0.0, "Ce": 0.03}, "lowest_empty_state_shares": {"O": 0.04, "Si": 0.0, "Hf": 0.0, "Sc": 0.0, "Ce": 0.96}, "threshold_shift_V": 1.118, "largest_force_left_eV_per_angstrom": 0.365, "dopants": {"Ce": {"effective_coordination_number": 4.79, "oxygen_bond_angstrom": 2.237, "share_of_its_oxygens_on_Si": 0.56, "share_of_its_oxygens_on_Hf": 0.5}, "Sc": {"effective_coordination_number": 5.14, "oxygen_bond_angstrom": 2.078, "share_of_its_oxygens_on_Si": 0.28, "share_of_its_oxygens_on_Hf": 0.72}}, "Si_O_Si_bridges": 41, "oxygens_on_one_Si": 14, "O_O_bonds": 0}, "structure_from_the_learned_potentials": {"cell_angstrom": [10.5, 10.5, 29.0], "elements": "O Si O O Si O O O Si O O O Si Si O O Si O O Si Si Si O O O O O O O Si Si O O Si O Si Si O Si O O O O O O O Si O O Si O Si O Si O Si O O O Si O O O Si O O Si Si O O O O O O Hf O O Hf O Hf O Hf O O Hf O O O O O O Hf O O Hf Hf O O Hf O Hf O O O O O O Hf Hf Hf O Hf O Hf Hf O Hf O O O O Hf O O O Hf Hf O O Hf O O O Hf O O Hf O O O Hf O O O Sc O Ce O O Ce O O O Sc O O Sc O Ce O O O Sc O O Ce", "tags": "1110100111100111100000000110110111001101000010001111101001101001000010112221222212112121221121211111221121111122211211221122122112221211122212211111111111111111111111", "positions_angstrom": [[10.264, 7.87, 13.14], [9.231, 8.91, 12.429], [6.004, 6.186, 9.186], [5.727, 4.44, 7.391], [4.083, 7.337, 12.045], [9.86, 3.636, 5.992], [4.069, 10.345, 7.73], [8.911, 6.119, 10.751], [0.355, 1.074, 12.089], [6.81, 3.714, 9.66], [7.11, 4.861, 12.365], [3.89, 1.062, 5.388], [5.192, 7.603, 6.176], [6.828, 0.045, 9.596], [8.858, 3.458, 11.183], [3.171, 5.816, 9.143], [1.568, 5.976, 9.358], [2.062, 2.992, 5.74], [9.553, 6.292, 6.15], [6.739, 4.906, 8.549], [4.602, 10.347, 6.185], [10.162, 10.208, 6.618], [0.714, 2.523, 7.928], [4.682, 3.587, 5.304], [3.867, 2.398, 7.646], [7.684, 8.74, 12.863], [1.909, 0.616, 12.229], [0.279, 1.008, 5.82], [8.934, 2.4, 8.795], [9.706, 7.382, 10.054], [3.622, 2.554, 6.027], [0.828, 7.216, 10.186], [2.814, 3.032, 11.774], [6.201, 5.475, 13.551], [6.201, 0.14, 6.352], [4.479, 6.776, 9.019], [0.732, 7.527, 14.424], [0.226, 1.393, 10.488], [4.22, 1.172, 8.672], [3.438, 1.127, 10.078], [7.399, 4.626, 5.416], [4.439, 8.884, 5.478], [8.222, 4.952, 7.863], [5.248, 6.187, 5.381], [5.821, 1.151, 8.932], [1.017, 6.368, 7.857], [5.783, 4.693, 5.799], [9.318, 7.638, 8.485], [9.637, 5.031, 13.122], [8.637, 4.922, 11.842], [4.487, 1.113, 12.63], [3.207, 1.471, 11.677], [9.793, 10.436, 12.673], [8.778, 4.847, 6.316], [6.09, 9.631, 10.66], [7.301, 9.563, 6.855], [8.658, 9.953, 6.076], [10.383, 2.199, 13.145], [4.017, 8.786, 12.826], [10.303, 7.266, 7.241], [7.682, 1.133, 10.534], [10.142, 0.188, 8.172], [4.367, 7.405, 7.546], [7.992, 2.677, 10.063], [7.586, 9.566, 8.458], [0.325, 8.695, 6.587], [10.347, 1.604, 8.939], [0.586, 2.57, 6.312], [7.263, 6.176, 14.627], [6.732, 8.081, 6.453], [9.302, 8.728, 10.832], [4.326, 7.596, 10.442], [8.803, 9.618, 21.682], [5.304, 6.895, 21.881], [1.805, 8.369, 23.267], [4.364, 3.043, 16.476], [3.546, 1.973, 23.691], [0.051, 0.533, 22.161], [5.297, 4.366, 21.685], [0.051, 5.782, 22.168], [9.688, 3.162, 15.656], [5.306, 8.368, 23.272], [5.327, 0.76, 18.056], [7.306, 1.877, 15.986], [7.052, 0.531, 22.168], [5.686, 8.146, 18.718], [7.05, 1.971, 23.696], [6.854, 3.133, 19.201], [0.054, 9.664, 23.634], [1.802, 6.894, 21.879], [0.107, 5.03, 19.823], [8.914, 9.688, 19.602], [1.8, 1.645, 21.875], [0.168, 9.065, 18.351], [8.798, 3.118, 23.272], [2.022, 4.604, 19.22], [3.615, 5.713, 20.002], [5.43, 5.633, 17.96], [9.606, 9.266, 16.587], [3.665, 3.222, 19.178], [1.798, 3.117, 23.268], [7.057, 9.664, 23.644], [4.064, 7.733, 16.148], [10.378, 0.607, 15.92], [3.553, 7.225, 23.691], [8.448, 7.827, 19.436], [3.488, 0.477, 19.999], [5.321, 4.368, 19.548], [3.688, 9.263, 14.895], [3.591, 1.67, 17.713], [0.05, 1.97, 23.692], [3.552, 5.782, 22.166], [8.803, 6.895, 21.88], [7.237, 6.893, 18.26], [1.717, 9.964, 19.446], [8.801, 1.648, 21.879], [0.185, 2.135, 17.181], [8.524, 5.276, 17.693], [3.556, 9.667, 23.642], [0.055, 7.222, 23.695], [1.727, 0.875, 17.981], [8.725, 4.26, 19.444], [5.309, 9.615, 21.686], [5.302, 1.644, 21.882], [7.097, 5.554, 20.034], [8.805, 8.368, 23.269], [7.051, 5.78, 22.169], [2.418, 5.861, 17.704], [2.407, 3.617, 14.377], [3.551, 0.531, 22.165], [7.041, 4.413, 23.646], [1.808, 9.616, 21.681], [7.139, 1.317, 13.455], [5.298, 3.119, 23.27], [7.11, 0.216, 20.005], [0.006, 0.357, 20.148], [3.963, 7.152, 18.069], [8.792, 4.367, 21.688], [7.056, 7.221, 23.696], [1.798, 4.366, 21.685], [8.916, 1.334, 14.492], [0.044, 4.413, 23.642], [3.547, 4.416, 23.643], [10.154, 7.47, 15.68], [5.199, 9.881, 19.583], [5.692, 9.693, 14.589], [5.495, 1.94, 14.774], [5.364, 6.686, 12.875], [5.295, 4.356, 14.292], [9.267, 5.279, 15.416], [3.092, 8.594, 19.048], [1.657, 3.441, 17.488], [3.671, 0.547, 15.83], [7.15, 8.366, 14.81], [9.303, 2.543, 18.528], [7.847, 7.97, 16.684], [7.222, 1.496, 18.047], [1.758, 8.712, 14.699], [3.172, 4.779, 15.666], [1.092, 4.718, 10.256], [8.508, 9.87, 14.976], [2.859, 6.289, 12.276], [5.967, 10.127, 12.512], [1.241, 5.977, 14.506], [8.451, 10.433, 17.795], [1.522, 4.561, 12.401]]}, "structure_after_r2SCAN": {"cell_angstrom": [10.5, 10.5, 29.0], "elements": "O Si O O Si O O O Si O O O Si Si O O Si O O Si Si Si O O O O O O O Si Si O O Si O Si Si O Si O O O O O O O Si O O Si O Si O Si O Si O O O Si O O O Si O O Si Si O O O O O O Hf O O Hf O Hf O Hf O O Hf O O O O O O Hf O O Hf Hf O O Hf O Hf O O O O O O Hf Hf Hf O Hf O Hf Hf O Hf O O O O Hf O O O Hf Hf O O Hf O O O Hf O O Hf O O O Hf O O O Sc O Ce O O Ce O O O Sc O O Sc O Ce O O O Sc O O Ce", "tags": "1110100111100111100000000110110111001101000010001111101001101001000010112221222212112121221121211111221121111122211211221122122112221211122212211111111111111111111111", "positions_angstrom": [[10.707, 8.266, 12.883], [9.535, 9.216, 12.272], [6.001, 6.185, 9.198], [5.727, 4.44, 7.391], [4.067, 7.466, 12.0], [9.86, 3.636, 5.992], [4.069, 10.345, 7.73], [8.987, 6.306, 10.733], [0.582, 1.321, 12.03], [6.779, 3.72, 9.671], [7.168, 5.19, 12.307], [3.89, 1.062, 5.388], [5.192, 7.603, 6.176], [6.815, 0.044, 9.565], [8.827, 3.61, 11.187], [3.193, 5.792, 9.142], [1.595, 5.993, 9.33], [2.062, 2.992, 5.74], [9.553, 6.292, 6.15], [6.739, 4.906, 8.549], [4.602, 10.347, 6.185], [10.162, 10.208, 6.618], [0.714, 2.523, 7.928], [4.682, 3.587, 5.304], [3.867, 2.398, 7.646], [8.026, 9.041, 12.792], [2.093, 0.789, 12.292], [0.279, 1.008, 5.82], [8.918, 2.369, 8.872], [9.819, 7.518, 10.02], [3.622, 2.554, 6.027], [0.93, 7.268, 10.165], [2.994, 3.156, 11.695], [6.324, 5.937, 13.461], [6.201, 0.14, 6.352], [4.479, 6.776, 9.019], [0.901, 7.968, 14.33], [0.413, 1.495, 10.429], [4.22, 1.172, 8.672], [3.467, 1.133, 10.075], [7.399, 4.626, 5.416], [4.439, 8.884, 5.478], [8.222, 4.952, 7.863], [5.248, 6.187, 5.381], [5.833, 1.16, 8.91], [1.017, 6.368, 7.857], [5.783, 4.693, 5.799], [9.318, 7.638, 8.485], [9.693, 5.253, 13.06], [8.683, 5.115, 11.784], [4.696, 1.28, 12.524], [3.375, 1.6, 11.639], [9.954, 10.767, 12.568], [8.778, 4.847, 6.316], [6.13, 9.688, 10.703], [7.301, 9.563, 6.855], [8.658, 9.953, 6.076], [10.65, 2.578, 12.944], [3.503, 8.746, 12.831], [10.303, 7.266, 7.241], [7.622, 1.175, 10.6], [10.142, 0.188, 8.172], [4.367, 7.405, 7.546], [7.979, 2.734, 10.115], [7.586, 9.566, 8.458], [0.325, 8.695, 6.587], [10.347, 1.604, 8.939], [0.586, 2.57, 6.312], [7.395, 6.605, 14.54], [6.732, 8.081, 6.453], [9.514, 8.952, 10.69], [4.282, 7.679, 10.39], [9.091, 10.274, 21.329], [5.591, 7.551, 21.528], [2.092, 9.025, 22.914], [4.548, 3.586, 16.3], [3.833, 2.629, 23.338], [0.338, 1.188, 21.808], [5.584, 5.021, 21.332], [0.338, 6.437, 21.815], [9.955, 3.628, 15.498], [5.593, 9.024, 22.919], [5.602, 1.343, 17.704], [7.527, 2.49, 15.743], [7.339, 1.187, 21.815], [5.887, 8.726, 18.379], [7.337, 2.626, 23.343], [7.118, 3.746, 18.888], [0.341, 10.32, 23.281], [2.089, 7.55, 21.526], [0.365, 5.704, 19.525], [9.203, 10.285, 19.258], [2.088, 2.301, 21.522], [0.416, 9.513, 18.086], [9.085, 3.773, 22.919], [2.258, 5.16, 18.97], [3.885, 6.334, 19.658], [5.694, 6.214, 17.624], [10.015, 9.839, 16.22], [3.932, 3.799, 18.981], [2.086, 3.773, 22.915], [7.344, 10.32, 23.291], [4.186, 8.215, 15.864], [10.716, 1.141, 15.535], [3.841, 7.881, 23.338], [8.613, 8.457, 19.211], [3.748, 1.093, 19.6], [5.597, 4.969, 19.213], [3.754, 9.693, 14.601], [3.808, 2.239, 17.606], [0.338, 2.626, 23.339], [3.839, 6.438, 21.813], [9.09, 7.551, 21.527], [7.468, 7.517, 17.99], [1.964, 10.46, 19.12], [9.088, 2.304, 21.526], [0.409, 2.543, 17.004], [8.777, 5.891, 17.394], [3.843, 10.323, 23.29], [0.342, 7.878, 23.342], [2.016, 1.278, 17.59], [8.999, 4.882, 19.162], [5.596, 10.271, 21.333], [5.589, 2.3, 21.529], [7.346, 6.162, 19.71], [9.092, 9.024, 22.916], [7.338, 6.436, 21.816], [2.678, 6.323, 17.383], [2.507, 3.957, 14.336], [3.838, 1.187, 21.812], [7.329, 5.069, 23.293], [2.095, 10.272, 21.328], [7.316, 1.854, 13.281], [5.585, 3.775, 22.918], [7.394, 0.822, 19.617], [0.306, 0.982, 19.782], [4.185, 7.68, 17.801], [9.08, 5.023, 21.335], [7.343, 7.877, 23.344], [2.086, 5.022, 21.332], [9.066, 1.866, 14.348], [0.331, 5.069, 23.289], [3.834, 5.072, 23.29], [10.056, 7.897, 15.312], [5.476, 10.464, 19.231], [5.789, 9.937, 14.198], [5.57, 2.39, 14.64], [5.495, 7.158, 12.805], [5.388, 4.825, 14.177], [9.442, 5.694, 15.25], [3.361, 9.114, 18.819], [1.838, 3.867, 17.4], [3.969, 1.065, 15.482], [7.364, 8.818, 14.684], [9.566, 3.189, 18.313], [8.08, 8.701, 16.552], [7.514, 2.096, 17.788], [1.666, 9.245, 14.987], [3.384, 5.324, 15.375], [1.068, 4.748, 10.216], [8.622, 10.464, 14.843], [3.119, 6.162, 12.265], [6.49, 10.653, 12.36], [1.426, 6.441, 14.472], [9.019, 11.226, 17.469], [1.605, 4.623, 12.316]]}, "run_times": ["melt and quench of 2 cells with the learned potential PET-MAD, 64 runs (166 atoms): 2,159 to 4,455 s each on 4 vCPUs (AMD EPYC, Intel Xeon).", "r²SCAN relaxation, 127 runs (166 atoms): 387 to 5,953 s each on 16 vCPUs (AMD EPYC, Intel Xeon).", "HSE06 single point, 4 runs (166 atoms): 468 to 1,099 s each on 16 vCPUs (AMD EPYC, Intel Xeon)."]}